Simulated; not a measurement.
{"material": "amorphous Hf₀.₉Ta₀.₁O₁.₄₉N₀.₃₇ on GaN", "family": "amorphous insulators on GaN and silicon carbide", "design": {"channel": "GaN", "host": "Hf", "guest": "Ta", "share": 0.1, "nitrogen": 0.2}, "what": "one periodic stack of amorphous Hf₀.₉Ta₀.₁O₁.₄₉N₀.₃₇ and GaN(0001), with two interfaces", "formula": "Ga120Hf34Ta4H18N136O63", "method": "Quenched from the melt with the learned potential PET-MAD, and partly relaxed in r²SCAN with the channel's inner planes held. The barriers use this stack's line-up, HSE06 edges for the channel, and dielectric-dependent PBE0 edges for the vibrating glass. The channel is two mirrored halves, whose backs are capped with hydrogen and face each other across a gap.", "check_against_measurements": {"summary": "Barriers for holes were compared with 18 photoemission values from three groups, mostly of simple oxides on GaN. A change of insulator within one group's values was 0.63 eV off, against 1.03 eV for predicting no change, but among the metal oxides alone it was hardly better than predicting no change. Barriers for electrons failed the same check (1.6 eV off, no better than no change), and oxynitrides, the interface's own dipole and the other properties are unchecked.", "properties": {"barrier for holes": {"bar": "missed, with an error in a change of 0.63 eV, where 0.5 was allowed and predicting no change gives 1.03", "least_change_taken_as_resolved": "0.65 eV"}}, "failed": {"barrier for electrons": "an error in a change of 1.63 eV, against a bar of 0.50 and 1.60 for predicting no change"}}, "known_limit": "Against 12 measured cases on GaN and SiC, ten of this method's conduction edges were within about 0.8 eV, as often high as low. MgO's was about 3 eV too low, and that of an oxide of Al and Ti 1.5 eV too high. So a change in the barrier for electrons between insulators was no better than predicting none.", "caveats": ["By our own rule, a cell is partly crystallised if its cations' strongest Bragg peak is over half a perfect crystal's. Glassy ones have 0.15 to 0.4 of it, and some lie between.", "The hybrid's gaps of these glasses can miss those of real films by about 2 eV either way. Silica's is 9.9 eV against a measured 8.9 (Afanas'ev and Stesmans, 2000), and MgO's barriers on GaN are 2.3 eV for holes and 0.1 for electrons, against a measured 1.2 and 2.8 (Supardan and colleagues, 2019)."], "against_photoemission": "This very pair wasn't compared. In the check's HfO₂ on GaN, the barrier for holes is 0.31 eV above the median of 2 series of measurements (whose values span 1.3 eV). Nitrogen moves the valence edge, and this design may miss by another amount.", "quench_ps": 13.8, "partly_crystallised": false, "strongest_bragg_peak_of_the_cations": 0.29, "barriers_ev": {"electrons": 1.147, "holes": 0.284}, "r2scan_gap_at_one_k_point_ev": 2.107, "largest_force_left_ev_angstrom": 0.101, "structure_from_learned_potential": {"lattice_angstrom": [[9.567, 5.524, 0.0], [-9.567, 5.524, 0.0], [0.0, 0.0, 44.414]], "sites_fractional": [["Ga", 0.0059, 0.51, 0.635], ["Ga", 0.1695, 0.8376, 0.634], ["Ga", 0.9993, 0.0022, 0.6329], ["Ga", 0.1702, 0.3343, 0.6304], ["Ga", 0.3324, 0.6686, 0.6334], ["Ga", 0.3356, 0.168, 0.6289], ["Ga", 0.4978, 0.4954, 0.6337], ["Ga", 0.6678, 0.8356, 0.6239], ["Ga", 0.5049, 0.0081, 0.6298], ["Ga", 0.6684, 0.3368, 0.6314], ["Ga", 0.8354, 0.6672, 0.6325], ["Ga", 0.8338, 0.1742, 0.6269], ["N", 0.1693, 0.6722, 0.6177], ["N", 0.3341, 0.9998, 0.6165], ["N", 0.1659, 0.1651, 0.6166], ["N", 0.3372, 0.5033, 0.6181], ["N", 0.5003, 0.8361, 0.6178], ["N", 0.5028, 0.336, 0.6163], ["N", 0.6658, 0.6656, 0.6188], ["N", 0.8334, 0.0035, 0.6159], ["N", 0.6675, 0.1727, 0.6149], ["N", 0.8375, 0.5027, 0.6179], ["N", 0.9995, 0.8357, 0.6185], ["N", 0.0064, 0.3429, 0.6175], ["Ga", 0.1663, 0.6672, 0.574], ["Ga", 0.3323, 0.9991, 0.573], ["Ga", 0.1663, 0.1662, 0.5729], ["Ga", 0.3343, 0.5008, 0.5738], ["Ga", 0.4977, 0.8332, 0.5726], ["Ga", 0.5007, 0.3338, 0.5729], ["Ga", 0.6666, 0.6641, 0.573], ["Ga", 0.8353, 0.0015, 0.5718], ["Ga", 0.666, 0.1678, 0.5719], ["Ga", 0.8348, 0.5, 0.5738], ["Ga", 0.0006, 0.8338, 0.5741], ["Ga", 0.0023, 0.3369, 0.5733], ["N", 0.0, 0.5, 0.5588], ["N", 0.1667, 0.8333, 0.5588], ["N", 0.0, 0.0, 0.5588], ["N", 0.1667, 0.3333, 0.5588], ["N", 0.3333, 0.6667, 0.5588], ["N", 0.3333, 0.1667, 0.5588], ["N", 0.5, 0.5, 0.5588], ["N", 0.6667, 0.8333, 0.5588], ["N", 0.5, 0.0, 0.5588], ["N", 0.6667, 0.3333, 0.5588], ["N", 0.8333, 0.6667, 0.5588], ["N", 0.8333, 0.1667, 0.5588], ["Ga", 0.0, 0.5, 0.5148], ["Ga", 0.1667, 0.8333, 0.5148], ["Ga", 0.0, 0.0, 0.5148], ["Ga", 0.1667, 0.3333, 0.5148], ["Ga", 0.3333, 0.6667, 0.5148], ["Ga", 0.3333, 0.1667, 0.5148], ["Ga", 0.5, 0.5, 0.5148], ["Ga", 0.6667, 0.8333, 0.5148], ["Ga", 0.5, 0.0, 0.5148], ["Ga", 0.6667, 0.3333, 0.5148], ["Ga", 0.8333, 0.6667, 0.5148], ["Ga", 0.8333, 0.1667, 0.5148], ["N", 0.1667, 0.6667, 0.5004], ["N", 0.3333, 1.0, 0.5004], ["N", 0.1667, 0.1667, 0.5004], ["N", 0.3333, 0.5, 0.5004], ["N", 0.5, 0.8333, 0.5004], ["N", 0.5, 0.3333, 0.5004], ["N", 0.6667, 0.6667, 0.5004], ["N", 0.8333, 1.0, 0.5004], ["N", 0.6667, 0.1667, 0.5004], ["N", 0.8333, 0.5, 0.5004], ["N", 0.0, 0.8333, 0.5004], ["N", 1.0, 0.3333, 0.5004], ["Ga", 0.1667, 0.6667, 0.4563], ["Ga", 0.3333, 1.0, 0.4563], ["Ga", 0.1667, 0.1667, 0.4563], ["Ga", 0.3333, 0.5, 0.4563], ["Ga", 0.5, 0.8333, 0.4563], ["Ga", 0.5, 0.3333, 0.4563], ["Ga", 0.6667, 0.6667, 0.4563], ["Ga", 0.8333, 1.0, 0.4563], ["Ga", 0.6667, 0.1667, 0.4563], ["Ga", 0.8333, 0.5, 0.4563], ["Ga", 0.0, 0.8333, 0.4563], ["Ga", 1.0, 0.3333, 0.4563], ["N", 0.0, 0.5, 0.4419], ["N", 0.1667, 0.8333, 0.4419], ["N", 0.0, 0.0, 0.4419], ["N", 0.1667, 0.3333, 0.4419], ["N", 0.3333, 0.6667, 0.4419], ["N", 0.3333, 0.1667, 0.4419], ["N", 0.5, 0.5, 0.4419], ["N", 0.6667, 0.8333, 0.4419], ["N", 0.5, 0.0, 0.4419], ["N", 0.6667, 0.3333, 0.4419], ["N", 0.8333, 0.6667, 0.4419], ["N", 0.8333, 0.1667, 0.4419], ["Ga", 0.0, 0.5, 0.3978], ["Ga", 0.1667, 0.8333, 0.3978], ["Ga", 0.0, 0.0, 0.3978], ["Ga", 0.1667, 0.3333, 0.3978], ["Ga", 0.3333, 0.6667, 0.3978], ["Ga", 0.3333, 0.1667, 0.3978], ["Ga", 0.5, 0.5, 0.3978], ["Ga", 0.6667, 0.8333, 0.3978], ["Ga", 0.5, 0.0, 0.3978], ["Ga", 0.6667, 0.3333, 0.3978], ["Ga", 0.8333, 0.6667, 0.3978], ["Ga", 0.8333, 0.1667, 0.3978], ["N", 0.1667, 0.6667, 0.3834], ["N", 0.3333, 1.0, 0.3834], ["N", 0.1667, 0.1667, 0.3834], ["N", 0.3333, 0.5, 0.3834], ["N", 0.5, 0.8333, 0.3834], ["N", 0.5, 0.3333, 0.3834], ["N", 0.6667, 0.6667, 0.3834], ["N", 0.8333, 1.0, 0.3834], ["N", 0.6667, 0.1667, 0.3834], ["N", 0.8333, 0.5, 0.3834], ["N", 0.0, 0.8333, 0.3834], ["N", 1.0, 0.3333, 0.3834], ["H", 0.3333, 1.0, 0.3604], ["H", 0.1667, 0.1667, 0.3604], ["H", 0.3333, 0.5, 0.3604], ["H", 0.5, 0.8333, 0.3604], ["H", 0.6667, 0.6667, 0.3604], ["H", 0.6667, 0.1667, 0.3604], ["H", 0.8333, 0.5, 0.3604], ["H", 0.0, 0.8333, 0.3604], ["H", 1.0, 0.3333, 0.3604], ["Ga", 0.9985, 0.4964, 1.0], ["Ga", 0.1618, 0.827, 0.0008], ["Ga", 0.9906, 0.9928, 0.9992], ["Ga", 0.1618, 0.3277, 0.0005], ["Ga", 0.3297, 0.6592, 0.0003], ["Ga", 0.323, 0.1575, 0.0024], ["Ga", 0.4984, 0.493, 0.9965], ["Ga", 0.6605, 0.8309, 0.9999], ["Ga", 0.4931, 0.9932, 0.0002], ["Ga", 0.6629, 0.3285, 0.0014], ["Ga", 0.8241, 0.663, 0.0019], ["Ga", 0.8297, 0.1637, 0.9987], ["N", 0.1647, 0.6612, 0.0144], ["N", 0.3274, 0.9938, 0.015], ["N", 0.1574, 0.1596, 0.0148], ["N", 0.3318, 0.4929, 0.0135], ["N", 0.4938, 0.8271, 0.0149], ["N", 0.4944, 0.3269, 0.014], ["N", 0.6565, 0.6617, 0.0141], ["N", 0.8275, 0.9965, 0.0144], ["N", 0.662, 0.1613, 0.0138], ["N", 0.8297, 0.4973, 0.0142], ["N", 0.9939, 0.8288, 0.0148], ["N", 0.9964, 0.3285, 0.0143], ["Ga", 0.1668, 0.6659, 0.0584], ["Ga", 0.3329, 0.999, 0.0588], ["Ga", 0.1649, 0.1656, 0.0587], ["Ga", 0.3339, 0.4991, 0.0579], ["Ga", 0.4995, 0.8324, 0.0585], ["Ga", 0.4995, 0.3334, 0.0583], ["Ga", 0.6645, 0.666, 0.0582], ["Ga", 0.8328, 0.9997, 0.0582], ["Ga", 0.6665, 0.1656, 0.0582], ["Ga", 0.8334, 0.4999, 0.0586], ["Ga", 0.9995, 0.8334, 0.0586], ["Ga", 0.9995, 0.3324, 0.0583], ["N", 0.0, 0.5, 0.0729], ["N", 0.1667, 0.8333, 0.0729], ["N", 0.0, 0.0, 0.0729], ["N", 0.1667, 0.3333, 0.0729], ["N", 0.3333, 0.6667, 0.0729], ["N", 0.3333, 0.1667, 0.0729], ["N", 0.5, 0.5, 0.0729], ["N", 0.6667, 0.8333, 0.0729], ["N", 0.5, 0.0, 0.0729], ["N", 0.6667, 0.3333, 0.0729], ["N", 0.8333, 0.6667, 0.0729], ["N", 0.8333, 0.1667, 0.0729], ["Ga", 0.0, 0.5, 0.117], ["Ga", 0.1667, 0.8333, 0.117], ["Ga", 0.0, 0.0, 0.117], ["Ga", 0.1667, 0.3333, 0.117], ["Ga", 0.3333, 0.6667, 0.117], ["Ga", 0.3333, 0.1667, 0.117], ["Ga", 0.5, 0.5, 0.117], ["Ga", 0.6667, 0.8333, 0.117], ["Ga", 0.5, 0.0, 0.117], ["Ga", 0.6667, 0.3333, 0.117], ["Ga", 0.8333, 0.6667, 0.117], ["Ga", 0.8333, 0.1667, 0.117], ["N", 0.1667, 0.6667, 0.1314], ["N", 0.3333, 1.0, 0.1314], ["N", 0.1667, 0.1667, 0.1314], ["N", 0.3333, 0.5, 0.1314], ["N", 0.5, 0.8333, 0.1314], ["N", 0.5, 0.3333, 0.1314], ["N", 0.6667, 0.6667, 0.1314], ["N", 0.8333, 1.0, 0.1314], ["N", 0.6667, 0.1667, 0.1314], ["N", 0.8333, 0.5, 0.1314], ["N", 0.0, 0.8333, 0.1314], ["N", 1.0, 0.3333, 0.1314], ["Ga", 0.1667, 0.6667, 0.1754], ["Ga", 0.3333, 1.0, 0.1754], ["Ga", 0.1667, 0.1667, 0.1754], ["Ga", 0.3333, 0.5, 0.1754], ["Ga", 0.5, 0.8333, 0.1754], ["Ga", 0.5, 0.3333, 0.1754], ["Ga", 0.6667, 0.6667, 0.1754], ["Ga", 0.8333, 1.0, 0.1754], ["Ga", 0.6667, 0.1667, 0.1754], ["Ga", 0.8333, 0.5, 0.1754], ["Ga", 0.0, 0.8333, 0.1754], ["Ga", 1.0, 0.3333, 0.1754], ["N", 0.0, 0.5, 0.1898], ["N", 0.1667, 0.8333, 0.1898], ["N", 0.0, 0.0, 0.1898], ["N", 0.1667, 0.3333, 0.1898], ["N", 0.3333, 0.6667, 0.1898], ["N", 0.3333, 0.1667, 0.1898], ["N", 0.5, 0.5, 0.1898], ["N", 0.6667, 0.8333, 0.1898], ["N", 0.5, 0.0, 0.1898], ["N", 0.6667, 0.3333, 0.1898], ["N", 0.8333, 0.6667, 0.1898], ["N", 0.8333, 0.1667, 0.1898], ["Ga", 0.0, 0.5, 0.2339], ["Ga", 0.1667, 0.8333, 0.2339], ["Ga", 0.0, 0.0, 0.2339], ["Ga", 0.1667, 0.3333, 0.2339], ["Ga", 0.3333, 0.6667, 0.2339], ["Ga", 0.3333, 0.1667, 0.2339], ["Ga", 0.5, 0.5, 0.2339], ["Ga", 0.6667, 0.8333, 0.2339], ["Ga", 0.5, 0.0, 0.2339], ["Ga", 0.6667, 0.3333, 0.2339], ["Ga", 0.8333, 0.6667, 0.2339], ["Ga", 0.8333, 0.1667, 0.2339], ["N", 0.1667, 0.6667, 0.2483], ["N", 0.3333, 1.0, 0.2483], ["N", 0.1667, 0.1667, 0.2483], ["N", 0.3333, 0.5, 0.2483], ["N", 0.5, 0.8333, 0.2483], ["N", 0.5, 0.3333, 0.2483], ["N", 0.6667, 0.6667, 0.2483], ["N", 0.8333, 1.0, 0.2483], ["N", 0.6667, 0.1667, 0.2483], ["N", 0.8333, 0.5, 0.2483], ["N", 0.0, 0.8333, 0.2483], ["N", 1.0, 0.3333, 0.2483], ["H", 0.3333, 1.0, 0.2713], ["H", 0.1667, 0.1667, 0.2713], ["H", 0.3333, 0.5, 0.2713], ["H", 0.5, 0.8333, 0.2713], ["H", 0.6667, 0.6667, 0.2713], ["H", 0.6667, 0.1667, 0.2713], ["H", 0.8333, 0.5, 0.2713], ["H", 0.0, 0.8333, 0.2713], ["H", 1.0, 0.3333, 0.2713], ["O", 0.3282, 0.4787, 0.716], ["N", 0.09, 0.1374, 0.8433], ["Hf", 0.1687, 0.653, 0.7785], ["O", 0.5226, 0.6604, 0.9138], ["Hf", 0.6733, 0.6006, 0.9222], ["O", 0.3439, 0.1694, 0.6707], ["O", 0.3432, 0.6427, 0.9578], ["Hf", 0.2612, 0.2385, 0.813], ["O", 0.1664, 0.3102, 0.6719], ["O", 0.6516, 0.6078, 0.8717], ["Hf", 0.3354, 0.48, 0.9321], ["N", 0.2961, 0.1142, 0.7279], ["O", 0.1241, 0.9563, 0.9076], ["O", 0.8374, 0.6059, 0.7331], ["Hf", 0.6341, 0.7861, 0.8722], ["O", 0.6874, 0.5891, 0.7775], ["O", 0.8093, 0.1302, 0.7892], ["O", 0.379, 0.1743, 0.789], ["N", 0.4586, 0.1003, 0.9057], ["Hf", 0.651, 0.9989, 0.7585], ["Hf", 0.1057, 0.042, 0.7492], ["O", 0.1127, 0.0174, 0.7947], ["O", 0.6061, 0.4016, 0.9023], ["O", 0.517, 0.4663, 0.8271], ["Hf", 0.7238, 0.6309, 0.8246], ["O", 0.6631, 0.2022, 0.8447], ["Hf", 0.4642, 0.3813, 0.8696], ["O", 0.6537, 0.8533, 0.9578], ["O", 0.6776, 0.3462, 0.6733], ["Hf", 0.9733, 0.2687, 0.7573], ["O", 0.1296, 0.7257, 0.8597], ["O", 0.8017, 0.6721, 0.96], ["O", 0.5947, 0.731, 0.8233], ["N", 0.2535, 0.6087, 0.8173], ["Hf", 0.49, 0.1129, 0.8179], ["O", 0.987, 0.4729, 0.9593], ["O", 0.3023, 0.143, 0.96], ["Hf", 0.4728, 0.2662, 0.935], ["O", 0.1915, 0.4511, 0.8967], ["N", 0.8056, 0.4939, 0.8269], ["Hf", 0.9717, 0.1804, 0.6927], ["O", 0.0316, 0.5555, 0.6764], ["O", 0.5233, 0.0465, 0.6706], ["N", 0.5222, 0.0623, 0.7289], ["Hf", 0.2836, 0.9302, 0.8832], ["O", 0.3662, 0.4583, 0.7845], ["Hf", 0.9843, 0.7993, 0.9375], ["N", 0.8816, 0.5956, 0.9106], ["O", 0.3296, 0.67, 0.6739], ["Hf", 0.315, 0.2966, 0.7012], ["O", 0.1256, 0.6762, 0.7311], ["Hf", 0.8539, 0.3277, 0.8227], ["Ta", 0.4043, 0.5745, 0.8218], ["Hf", 0.2205, 0.6084, 0.8662], ["O", 0.6623, 0.328, 0.9583], ["O", 0.8138, 0.8266, 0.9058], ["O", 0.1694, 0.9616, 0.8512], ["Hf", 0.8162, 0.0047, 0.933], ["O", 0.0919, 0.2231, 0.7861], ["O", 0.1288, 0.8014, 0.9604], ["Hf", 0.996, 0.9618, 0.8721], ["O", 0.4661, 0.9601, 0.9598], ["N", 0.5026, 0.4682, 0.9534], ["O", 0.2772, 0.3891, 0.8459], ["Hf", 0.9265, 0.5797, 0.8657], ["N", 0.1748, 0.8587, 0.6764], ["O", 0.8165, 0.9249, 0.8491], ["N", 0.809, 0.1365, 0.7268], ["O", 0.9615, 0.0193, 0.6722], ["Hf", 0.0732, 0.8356, 0.8142], ["O", 0.987, 0.6717, 0.7842], ["Hf", 0.149, 0.1506, 0.9335], ["O", 0.4232, 0.6535, 0.8637], ["Ta", 0.0655, 0.277, 0.8683], ["O", 0.9833, 0.8563, 0.7301], ["O", 0.7744, 0.2573, 0.9012], ["O", 0.9018, 0.1887, 0.8419], ["O", 0.397, 0.2114, 0.8456], ["O", 0.8273, 0.6468, 0.6743], ["Hf", 0.0103, 0.7082, 0.7001], ["O", 0.7, 0.3486, 0.7301], ["Hf", 0.9191, 0.0414, 0.8098], ["O", 0.6236, 0.8005, 0.76], ["Hf", 0.2042, 0.5691, 0.7074], ["N", 0.9631, 0.4235, 0.7806], ["O", 0.1109, 0.1992, 0.7265], ["Hf", 0.4984, 0.2154, 0.7514], ["N", 0.3261, 0.2993, 0.9071], ["Ta", 0.6109, 0.1057, 0.8848], ["O", 0.651, 0.6632, 0.7218], ["O", 0.9169, 0.7544, 0.8504], ["Hf", 0.6874, 0.1923, 0.6999], ["Hf", 0.3498, 0.0145, 0.6951], ["O", 0.4889, 0.3859, 0.7317], ["O", 0.5251, 0.001, 0.7893], ["Hf", 0.4697, 0.8244, 0.9338], ["Hf", 0.8101, 0.4828, 0.7716], ["O", 0.4971, 0.4574, 0.6745], ["O", 0.8292, 0.1981, 0.6677], ["N", 0.9965, 0.134, 0.9003], ["N", 0.9773, 0.9824, 0.9558], ["O", 0.4405, 0.9753, 0.8537], ["O", 0.8298, 0.1589, 0.9572], ["N", 0.6335, 0.9496, 0.8995], ["O", 0.3215, 0.6499, 0.7504], ["N", 0.0077, 0.4402, 0.8576], ["Hf", 0.8345, 0.4077, 0.9323], ["Hf", 0.4634, 0.5803, 0.7484], ["O", 0.1792, 0.3212, 0.9577], ["O", 0.8608, 0.8151, 0.799], ["O", 0.8891, 0.9784, 0.7601], ["O", 0.31, 0.7733, 0.9012], ["Ta", 0.7957, 0.7688, 0.7534], ["Hf", 0.668, 0.4946, 0.7017], ["O", 0.6505, 0.2851, 0.7871], ["O", 0.0402, 0.3809, 0.7186], ["O", 0.239, 0.8417, 0.7963]]}, "structure_after_r2scan": {"lattice_angstrom": [[9.567, 5.524, 0.0], [-9.567, 5.524, 0.0], [0.0, 0.0, 44.414]], "sites_fractional": [["Ga", 0.0084, 0.5133, 0.6353], ["Ga", 0.1726, 0.8417, 0.6346], ["Ga", 0.0013, 0.0052, 0.6332], ["Ga", 0.173, 0.3376, 0.6306], ["Ga", 0.3348, 0.6716, 0.6337], ["Ga", 0.3379, 0.1713, 0.6297], ["Ga", 0.5002, 0.4984, 0.634], ["Ga", 0.6699, 0.8382, 0.6247], ["Ga", 0.5071, 0.0112, 0.6306], ["Ga", 0.6705, 0.3398, 0.6313], ["Ga", 0.8384, 0.6702, 0.6327], ["Ga", 0.8361, 0.1773, 0.6272], ["N", 0.1718, 0.6756, 0.6178], ["N", 0.3372, 0.0039, 0.6168], ["N", 0.1685, 0.1681, 0.6168], ["N", 0.3398, 0.5065, 0.6181], ["N", 0.5027, 0.8393, 0.6179], ["N", 0.5043, 0.3386, 0.6164], ["N", 0.6684, 0.6684, 0.6188], ["N", 0.8352, 0.0062, 0.6161], ["N", 0.6694, 0.1751, 0.6151], ["N", 0.84, 0.5057, 0.6178], ["N", 0.002, 0.8388, 0.6186], ["N", 0.0091, 0.3459, 0.6175], ["Ga", 0.1666, 0.6678, 0.5743], ["Ga", 0.3327, 0.9996, 0.5733], ["Ga", 0.1667, 0.1666, 0.5732], ["Ga", 0.3347, 0.5012, 0.574], ["Ga", 0.498, 0.8337, 0.573], ["Ga", 0.5008, 0.3339, 0.5731], ["Ga", 0.6668, 0.6644, 0.5733], ["Ga", 0.8354, 0.0018, 0.5721], ["Ga", 0.6661, 0.168, 0.5722], ["Ga", 0.8352, 0.5005, 0.574], ["Ga", 0.001, 0.8342, 0.5744], ["Ga", 0.0028, 0.3375, 0.5735], ["N", 0.0, 0.5, 0.5588], ["N", 0.1667, 0.8333, 0.5588], ["N", 0.0, 0.0, 0.5588], ["N", 0.1667, 0.3333, 0.5588], ["N", 0.3333, 0.6667, 0.5588], ["N", 0.3333, 0.1667, 0.5588], ["N", 0.5, 0.5, 0.5588], ["N", 0.6667, 0.8333, 0.5588], ["N", 0.5, 0.0, 0.5588], ["N", 0.6667, 0.3333, 0.5588], ["N", 0.8333, 0.6667, 0.5588], ["N", 0.8333, 0.1667, 0.5588], ["Ga", 0.0, 0.5, 0.5148], ["Ga", 0.1667, 0.8333, 0.5148], ["Ga", 0.0, 0.0, 0.5148], ["Ga", 0.1667, 0.3333, 0.5148], ["Ga", 0.3333, 0.6667, 0.5148], ["Ga", 0.3333, 0.1667, 0.5148], ["Ga", 0.5, 0.5, 0.5148], ["Ga", 0.6667, 0.8333, 0.5148], ["Ga", 0.5, 0.0, 0.5148], ["Ga", 0.6667, 0.3333, 0.5148], ["Ga", 0.8333, 0.6667, 0.5148], ["Ga", 0.8333, 0.1667, 0.5148], ["N", 0.1667, 0.6667, 0.5004], ["N", 0.3333, 1.0, 0.5004], ["N", 0.1667, 0.1667, 0.5004], ["N", 0.3333, 0.5, 0.5004], ["N", 0.5, 0.8333, 0.5004], ["N", 0.5, 0.3333, 0.5004], ["N", 0.6667, 0.6667, 0.5004], ["N", 0.8333, 1.0, 0.5004], ["N", 0.6667, 0.1667, 0.5004], ["N", 0.8333, 0.5, 0.5004], ["N", 0.0, 0.8333, 0.5004], ["N", 1.0, 0.3333, 0.5004], ["Ga", 0.1667, 0.6667, 0.4563], ["Ga", 0.3333, 1.0, 0.4563], ["Ga", 0.1667, 0.1667, 0.4563], ["Ga", 0.3333, 0.5, 0.4563], ["Ga", 0.5, 0.8333, 0.4563], ["Ga", 0.5, 0.3333, 0.4563], ["Ga", 0.6667, 0.6667, 0.4563], ["Ga", 0.8333, 1.0, 0.4563], ["Ga", 0.6667, 0.1667, 0.4563], ["Ga", 0.8333, 0.5, 0.4563], ["Ga", 0.0, 0.8333, 0.4563], ["Ga", 1.0, 0.3333, 0.4563], ["N", 0.0, 0.5, 0.4419], ["N", 0.1667, 0.8333, 0.4419], ["N", 0.0, 0.0, 0.4419], ["N", 0.1667, 0.3333, 0.4419], ["N", 0.3333, 0.6667, 0.4419], ["N", 0.3333, 0.1667, 0.4419], ["N", 0.5, 0.5, 0.4419], ["N", 0.6667, 0.8333, 0.4419], ["N", 0.5, 0.0, 0.4419], ["N", 0.6667, 0.3333, 0.4419], ["N", 0.8333, 0.6667, 0.4419], ["N", 0.8333, 0.1667, 0.4419], ["Ga", 0.0, 0.5, 0.3978], ["Ga", 0.1667, 0.8333, 0.3978], ["Ga", 0.0, 0.0, 0.3978], ["Ga", 0.1667, 0.3333, 0.3978], ["Ga", 0.3333, 0.6667, 0.3978], ["Ga", 0.3333, 0.1667, 0.3978], ["Ga", 0.5, 0.5, 0.3978], ["Ga", 0.6667, 0.8333, 0.3978], ["Ga", 0.5, 0.0, 0.3978], ["Ga", 0.6667, 0.3333, 0.3978], ["Ga", 0.8333, 0.6667, 0.3978], ["Ga", 0.8333, 0.1667, 0.3978], ["N", 0.1667, 0.6667, 0.3834], ["N", 0.3333, 1.0, 0.3834], ["N", 0.1667, 0.1667, 0.3834], ["N", 0.3333, 0.5, 0.3834], ["N", 0.5, 0.8333, 0.3834], ["N", 0.5, 0.3333, 0.3834], ["N", 0.6667, 0.6667, 0.3834], ["N", 0.8333, 1.0, 0.3834], ["N", 0.6667, 0.1667, 0.3834], ["N", 0.8333, 0.5, 0.3834], ["N", 0.0, 0.8333, 0.3834], ["N", 1.0, 0.3333, 0.3834], ["H", 0.3333, 1.0, 0.3604], ["H", 0.1667, 0.1667, 0.3604], ["H", 0.3333, 0.5, 0.3604], ["H", 0.5, 0.8333, 0.3604], ["H", 0.6667, 0.6667, 0.3604], ["H", 0.6667, 0.1667, 0.3604], ["H", 0.8333, 0.5, 0.3604], ["H", 0.0, 0.8333, 0.3604], ["H", 1.0, 0.3333, 0.3604], ["Ga", 0.0003, 0.4959, 0.9999], ["Ga", 0.1629, 0.8265, 0.0009], ["Ga", 0.9921, 0.9931, 0.999], ["Ga", 0.1639, 0.3276, 0.0004], ["Ga", 0.3319, 0.6586, 0.0006], ["Ga", 0.3251, 0.1571, 0.0023], ["Ga", 0.5004, 0.4924, 0.9964], ["Ga", 0.6625, 0.8313, 1.0], ["Ga", 0.4943, 0.9921, 0.0006], ["Ga", 0.6657, 0.3286, 0.0012], ["Ga", 0.8255, 0.6633, 0.0019], ["Ga", 0.8312, 0.1635, 0.9986], ["N", 0.1665, 0.6609, 0.0144], ["N", 0.3285, 0.9932, 0.0152], ["N", 0.1598, 0.1597, 0.0148], ["N", 0.3335, 0.492, 0.0138], ["N", 0.4957, 0.8266, 0.0152], ["N", 0.4968, 0.3261, 0.014], ["N", 0.6581, 0.6618, 0.0143], ["N", 0.8291, 0.997, 0.0145], ["N", 0.6637, 0.1611, 0.014], ["N", 0.8318, 0.4976, 0.0142], ["N", 0.9952, 0.8288, 0.015], ["N", 0.9981, 0.3281, 0.0144], ["Ga", 0.167, 0.6659, 0.0583], ["Ga", 0.3329, 0.999, 0.0588], ["Ga", 0.165, 0.1657, 0.0585], ["Ga", 0.334, 0.4989, 0.0578], ["Ga", 0.4997, 0.8324, 0.0586], ["Ga", 0.4997, 0.3333, 0.0582], ["Ga", 0.6646, 0.666, 0.0582], ["Ga", 0.833, 0.9999, 0.0581], ["Ga", 0.6667, 0.1656, 0.0581], ["Ga", 0.8336, 0.5, 0.0584], ["Ga", 0.9995, 0.8336, 0.0585], ["Ga", 0.9997, 0.3322, 0.0582], ["N", 0.0, 0.5, 0.0729], ["N", 0.1667, 0.8333, 0.0729], ["N", 0.0, 0.0, 0.0729], ["N", 0.1667, 0.3333, 0.0729], ["N", 0.3333, 0.6667, 0.0729], ["N", 0.3333, 0.1667, 0.0729], ["N", 0.5, 0.5, 0.0729], ["N", 0.6667, 0.8333, 0.0729], ["N", 0.5, 0.0, 0.0729], ["N", 0.6667, 0.3333, 0.0729], ["N", 0.8333, 0.6667, 0.0729], ["N", 0.8333, 0.1667, 0.0729], ["Ga", 0.0, 0.5, 0.117], ["Ga", 0.1667, 0.8333, 0.117], ["Ga", 0.0, 0.0, 0.117], ["Ga", 0.1667, 0.3333, 0.117], ["Ga", 0.3333, 0.6667, 0.117], ["Ga", 0.3333, 0.1667, 0.117], ["Ga", 0.5, 0.5, 0.117], ["Ga", 0.6667, 0.8333, 0.117], ["Ga", 0.5, 0.0, 0.117], ["Ga", 0.6667, 0.3333, 0.117], ["Ga", 0.8333, 0.6667, 0.117], ["Ga", 0.8333, 0.1667, 0.117], ["N", 0.1667, 0.6667, 0.1314], ["N", 0.3333, 1.0, 0.1314], ["N", 0.1667, 0.1667, 0.1314], ["N", 0.3333, 0.5, 0.1314], ["N", 0.5, 0.8333, 0.1314], ["N", 0.5, 0.3333, 0.1314], ["N", 0.6667, 0.6667, 0.1314], ["N", 0.8333, 1.0, 0.1314], ["N", 0.6667, 0.1667, 0.1314], ["N", 0.8333, 0.5, 0.1314], ["N", 0.0, 0.8333, 0.1314], ["N", 1.0, 0.3333, 0.1314], ["Ga", 0.1667, 0.6667, 0.1754], ["Ga", 0.3333, 1.0, 0.1754], ["Ga", 0.1667, 0.1667, 0.1754], ["Ga", 0.3333, 0.5, 0.1754], ["Ga", 0.5, 0.8333, 0.1754], ["Ga", 0.5, 0.3333, 0.1754], ["Ga", 0.6667, 0.6667, 0.1754], ["Ga", 0.8333, 1.0, 0.1754], ["Ga", 0.6667, 0.1667, 0.1754], ["Ga", 0.8333, 0.5, 0.1754], ["Ga", 0.0, 0.8333, 0.1754], ["Ga", 1.0, 0.3333, 0.1754], ["N", 0.0, 0.5, 0.1898], ["N", 0.1667, 0.8333, 0.1898], ["N", 0.0, 0.0, 0.1898], ["N", 0.1667, 0.3333, 0.1898], ["N", 0.3333, 0.6667, 0.1898], ["N", 0.3333, 0.1667, 0.1898], ["N", 0.5, 0.5, 0.1898], ["N", 0.6667, 0.8333, 0.1898], ["N", 0.5, 0.0, 0.1898], ["N", 0.6667, 0.3333, 0.1898], ["N", 0.8333, 0.6667, 0.1898], ["N", 0.8333, 0.1667, 0.1898], ["Ga", 0.0, 0.5, 0.2339], ["Ga", 0.1667, 0.8333, 0.2339], ["Ga", 0.0, 0.0, 0.2339], ["Ga", 0.1667, 0.3333, 0.2339], ["Ga", 0.3333, 0.6667, 0.2339], ["Ga", 0.3333, 0.1667, 0.2339], ["Ga", 0.5, 0.5, 0.2339], ["Ga", 0.6667, 0.8333, 0.2339], ["Ga", 0.5, 0.0, 0.2339], ["Ga", 0.6667, 0.3333, 0.2339], ["Ga", 0.8333, 0.6667, 0.2339], ["Ga", 0.8333, 0.1667, 0.2339], ["N", 0.1667, 0.6667, 0.2483], ["N", 0.3333, 1.0, 0.2483], ["N", 0.1667, 0.1667, 0.2483], ["N", 0.3333, 0.5, 0.2483], ["N", 0.5, 0.8333, 0.2483], ["N", 0.5, 0.3333, 0.2483], ["N", 0.6667, 0.6667, 0.2483], ["N", 0.8333, 1.0, 0.2483], ["N", 0.6667, 0.1667, 0.2483], ["N", 0.8333, 0.5, 0.2483], ["N", 0.0, 0.8333, 0.2483], ["N", 1.0, 0.3333, 0.2483], ["H", 0.3333, 1.0, 0.2713], ["H", 0.1667, 0.1667, 0.2713], ["H", 0.3333, 0.5, 0.2713], ["H", 0.5, 0.8333, 0.2713], ["H", 0.6667, 0.6667, 0.2713], ["H", 0.6667, 0.1667, 0.2713], ["H", 0.8333, 0.5, 0.2713], ["H", 0.0, 0.8333, 0.2713], ["H", 1.0, 0.3333, 0.2713], ["O", 0.3355, 0.4879, 0.7166], ["N", 0.0858, 0.1316, 0.8431], ["Hf", 0.1815, 0.6577, 0.7805], ["O", 0.5261, 0.6588, 0.9145], ["Hf", 0.6748, 0.5956, 0.9224], ["O", 0.3483, 0.1766, 0.6714], ["O", 0.3488, 0.6404, 0.9588], ["Hf", 0.2634, 0.2321, 0.8141], ["O", 0.1743, 0.3205, 0.672], ["O", 0.6546, 0.6058, 0.872], ["Hf", 0.3397, 0.4797, 0.9319], ["N", 0.3063, 0.1252, 0.7294], ["O", 0.1227, 0.9559, 0.9085], ["O", 0.8477, 0.6188, 0.7331], ["Hf", 0.6332, 0.7821, 0.8726], ["O", 0.6965, 0.5961, 0.7773], ["O", 0.8172, 0.1414, 0.7882], ["O", 0.3916, 0.1763, 0.7904], ["N", 0.4576, 0.0955, 0.9056], ["Hf", 0.6626, 0.009, 0.7574], ["Hf", 0.1139, 0.0525, 0.75], ["O", 0.1244, 0.0191, 0.795], ["O", 0.6076, 0.396, 0.9023], ["O", 0.5143, 0.4613, 0.8279], ["Hf", 0.7244, 0.6286, 0.8246], ["O", 0.6384, 0.174, 0.8419], ["Hf", 0.4653, 0.371, 0.8698], ["O", 0.6577, 0.8563, 0.9584], ["O", 0.6799, 0.3526, 0.6728], ["Hf", 0.9855, 0.2787, 0.7576], ["O", 0.1263, 0.7219, 0.8624], ["O", 0.8013, 0.6757, 0.9604], ["O", 0.5933, 0.7268, 0.8234], ["N", 0.2543, 0.6094, 0.8189], ["Hf", 0.4344, 0.0468, 0.8182], ["O", 0.99, 0.4707, 0.9595], ["O", 0.3054, 0.1414, 0.9602], ["Hf", 0.4765, 0.261, 0.935], ["O", 0.1961, 0.4478, 0.897], ["N", 0.8063, 0.4941, 0.8267], ["Hf", 0.979, 0.19, 0.6925], ["O", 0.0369, 0.5634, 0.6764], ["O", 0.5267, 0.052, 0.6712], ["N", 0.5343, 0.0755, 0.7298], ["Hf", 0.2777, 0.9215, 0.8864], ["O", 0.3757, 0.4702, 0.7842], ["Hf", 0.982, 0.7966, 0.9375], ["N", 0.8799, 0.5895, 0.912], ["O", 0.3358, 0.6776, 0.6741], ["Hf", 0.322, 0.3053, 0.7022], ["O", 0.1344, 0.6868, 0.7313], ["Hf", 0.8254, 0.3113, 0.8206], ["Ta", 0.4039, 0.5704, 0.8226], ["Hf", 0.2207, 0.608, 0.8677], ["O", 0.6687, 0.3277, 0.9583], ["O", 0.8173, 0.8279, 0.9061], ["O", 0.1726, 0.959, 0.8525], ["Hf", 0.8171, 0.0069, 0.9325], ["O", 0.102, 0.2236, 0.7852], ["O", 0.1263, 0.8008, 0.9608], ["Hf", 0.9939, 0.96, 0.8726], ["O", 0.4665, 0.9576, 0.9606], ["N", 0.5064, 0.4654, 0.9536], ["O", 0.2727, 0.3829, 0.8457], ["Hf", 0.9249, 0.5726, 0.8665], ["N", 0.1807, 0.87, 0.6767], ["O", 0.815, 0.9256, 0.8491], ["N", 0.8193, 0.1476, 0.7263], ["O", 0.9659, 0.027, 0.6722], ["Hf", 0.071, 0.8369, 0.8157], ["O", 0.008, 0.6836, 0.7849], ["Hf", 0.1519, 0.1498, 0.9335], ["O", 0.4231, 0.649, 0.8646], ["Ta", 0.0655, 0.279, 0.8681], ["O", 0.9915, 0.8673, 0.7307], ["O", 0.768, 0.2484, 0.8997], ["O", 0.9035, 0.1948, 0.8404], ["O", 0.3907, 0.1996, 0.8466], ["O", 0.8346, 0.6549, 0.6744], ["Hf", 0.0186, 0.7169, 0.7004], ["O", 0.7107, 0.3615, 0.7289], ["Hf", 0.9197, 0.0462, 0.8106], ["O", 0.6327, 0.8087, 0.7596], ["Hf", 0.212, 0.578, 0.7081], ["N", 0.98, 0.4354, 0.7807], ["O", 0.1187, 0.2067, 0.726], ["Hf", 0.5137, 0.2282, 0.7533], ["N", 0.3307, 0.2976, 0.9079], ["Ta", 0.6056, 0.0964, 0.8833], ["O", 0.6602, 0.6725, 0.7214], ["O", 0.9175, 0.7549, 0.8509], ["Hf", 0.6951, 0.2026, 0.6999], ["Hf", 0.3551, 0.0237, 0.6961], ["O", 0.498, 0.396, 0.7323], ["O", 0.5373, 0.0062, 0.7892], ["Hf", 0.4716, 0.8225, 0.9344], ["Hf", 0.8305, 0.4958, 0.7705], ["O", 0.503, 0.4656, 0.6747], ["O", 0.8364, 0.2082, 0.6676], ["N", 0.9984, 0.135, 0.9002], ["N", 0.9781, 0.9845, 0.956], ["O", 0.4271, 0.9445, 0.8569], ["O", 0.8303, 0.1616, 0.957], ["N", 0.6328, 0.9446, 0.9], ["O", 0.3308, 0.6603, 0.7512], ["N", 0.0054, 0.4375, 0.8613], ["Hf", 0.8388, 0.398, 0.932], ["Hf", 0.4741, 0.5891, 0.7483], ["O", 0.1839, 0.3208, 0.9581], ["O", 0.869, 0.8183, 0.7993], ["O", 0.894, 0.9858, 0.7612], ["O", 0.3051, 0.7648, 0.9042], ["Ta", 0.8032, 0.7772, 0.7536], ["Hf", 0.6752, 0.5032, 0.7017], ["O", 0.6818, 0.3008, 0.7845], ["O", 0.0497, 0.3904, 0.7186], ["O", 0.2584, 0.8593, 0.8017]]}, "definitions": "The barrier for holes is the channel's valence edge less the insulator's, and that for electrons is the insulator's conduction edge less the channel's. By our own rule, the glass's valence edge passes over one filled level for every 20 anions, which in oxides usually puts it 0.2 to 0.7 eV under the highest, and with nitrogen can put it further. Its conduction edge passes over up to as many empty levels that are spread over fewer than ten atoms.", "run_times": ["r²SCAN and HSE06 on the channel's crystal (4 atoms): 11 s on 16 vCPUs (Intel Xeon).", "melt, quench and vibrations of the glass with PET-MAD, 6 runs (100 atoms): 793 to 1,960 s each on 4 vCPUs (AMD EPYC, Intel Xeon).", "r²SCAN relaxation of the glass in the DFT code, 6 runs (100 atoms): 188 to 767 s each on 16 vCPUs (AMD EPYC).", "levels of the glass in the DFT code, once with HSE06 and twice with dielectric-dependent PBE0, 6 runs (100 atoms): 461 to 611 s each on 16 vCPUs (AMD EPYC, Intel Xeon).", "melt and quench of the insulator on the channel with PET-MAD, 10 runs (285 atoms): 1,382 to 2,655 s each on 16 vCPUs (AMD EPYC).", "r²SCAN relaxation of the stack in the DFT code, 10 runs (375 atoms): 460 to 937 s each on 16 vCPUs (AMD EPYC, Intel Xeon)."]}